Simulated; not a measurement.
{"formula": "Y2ZrInC", "space_group": "P4/mmm", "property": "Bader charges", "method": {"name": "r²SCAN, with Bader's analysis of the density", "program": "our DFT code", "known_error": "In our tests on over 100 crystals, our DFT code's and VASP's mean charges of an element differed by 0.01 e in the median, and by about 0.3 e at most, in perchlorates, where our DFT code's match a calculation with all the electrons."}, "notes": ["A Bader charge is not an oxidation state: in a salt it's usually smaller, and in an alloy it also counts how the atoms share the space.", "Our own script averages the atoms' charges, and gives any maximum of the density on a bond between two like atoms of a non-metal or metalloid to those atoms.", "Electrons between the atoms, as in an electride, count as an atom's unless the density has a maximum there."], "structure": {"cell": {"a": 4.88, "c": 4.621}, "sites": [["Y", "2e", 0, 0.5, 0.5], ["Zr", "1a", 0, 0, 0], ["In", "1c", 0.5, 0.5, 0], ["C", "1b", 0, 0, 0.5]], "relaxed_in": "r²SCAN", "starting_structure": "a calculated one from the Alexandria database"}, "values": {"mean_charges_e": {"Y": 1.58, "Zr": 1.28, "In": -2.07, "C": -2.36}, "mean_basin_volumes_Å3": {"Y": 16.4, "Zr": 19.0, "In": 40.5, "C": 17.8}}, "ground_state": {"method": "r²SCAN", "program": "our DFT code", "energy_above_hull_meV_per_atom": 87, "magnetic_order": "none"}, "run_times": {"this_property": ["Our DFT code, r²SCAN single point with Bader charges (5 atoms, 784 k-points): 10 s on 4 vCPUs (AMD EPYC)."]}}